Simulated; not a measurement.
{"subject": "Segregation of S in place of Ni to the coincidence interface of Si-terminated NiSi2(111) with Si-terminated 3C-SiC(111)", "series": ["Guests in place of Ni at the coincidence interface of Si-terminated NiSi2(111) with Si-terminated 3C-SiC(111), in which the guest changes", "S in place of Ni at the interfaces of NiSi2 (fluorite), in which the other material or the faces that meet changes"], "method": "Plane-wave PAW r²SCAN, at a cutoff of 480 eV, with no spin–orbit coupling, zero-point energy or entropy. The periodic cell has 212 sites and one guest for every 1.13 nm² of the interface, 11.4 Å from its images. Its size is fixed, and its second interface, whose atoms are held, is 12.8 Å away across the NiSi2. The learned potential PET-MAD proposed forms at the interface from 30 starts. r²SCAN relaxed 3 of those forms, mostly the likeliest to be lowest. The perfect crystal, in a cell of 96 sites, was searched likewise. Throughout, the perfect crystal included, the guest replaces one Ni atom. It may prefer another sort of site, which isn't compared here. A guest beside a vacancy wasn't tried, and a large one may lie lower there. Nor was it tried on the sites of the SiC or inside that, where it may lie lower. Relaxations ran to 0.015 eV/Å, looser than the program's default, on 4 k-points with a Gaussian smearing of 0.25 eV. Each energy is a single point on 24 k-points, at a smearing of 0.15 eV, with a search for lower electronic states, extrapolated to no smearing. In those the program solves a few k-points and interpolates to the rest, which isn't its default, and the search's trials take a coarser mesh. The other cells' meshes are about as dense. The other methods are such single points on r²SCAN's lowest structures, scaled to their own volume of NiSi2: PBEsol (390 eV, lengths × 1.0007) and RPBE (390 eV, lengths × 1.0174). Neighbours are an element's atoms up to 1.25 times as far as its nearest. A Bader charge is left out where the program warned that the basins are ill-defined. A segregation energy is a form's energy less that of the guest's lowest form in the perfect crystal, so a negative one means that the interface binds it. Whether the guest would dissolve or precipitate isn't tested.", "known_errors": "In our tests on 6 cases at interfaces, twice the area moved the lowest segregation energy by 0.04 eV on average (8% of the mean size, and at most 0.11 eV), and the change in the work of separation by 0.07 eV on average (8% of the mean size, and at most 0.18 eV). Harder searches on other potentials found a form over 0.05 eV lower, in the bulk or at the interface, in none of 20 random cases, and on the faces in 4 of 20. None of those tests had a compound wire or SiO2. ", "lab_check": "Too few measurements could be compared to pass or fail our segregation energies at interfaces. Against the only one, a loosely measured enthalpy at Al's interface with Al₂O₃, r²SCAN bound the guest too weakly, by 57% of the measured size.", "clean_interface": {"method": "r²SCAN", "surface_cells_of_wire_and_partner": [9, 13], "angle_between_their_shortest_lattice_vectors_deg": 13.9, "wire_strain_percent": 0, "partner_principal_strains_percent": [2.9, 2.9], "wire_thickness_A": 12.8, "partner_thickness_A": 10.1, "wire_atoms_in_a_full_layer": 27, "wire_atoms_added_at_the_interface": 0, "wires_outer_layers": [{"atoms": 27, "spacing_from_the_partners_first_layer_A": 2.88}], "pairs_across_the_interface": {"Ni-C": {"shortest_A": 3.58}, "Ni-Si": {"shortest_A": 2.62, "within_2.82_A": {"pairs_per_nm2": 2.7, "mean_A": 2.62}}, "Si-C": {"shortest_A": 3.05}, "Si-Si": {"shortest_A": 2.33, "within_2.66_A": {"pairs_per_nm2": 8.8, "mean_A": 2.41}}}, "a_layer_of_the_wire": "It has 3 planes, over which its values are means. The outermost plane is 2.20 Å from the partner's first layer.", "work_of_separation_J_m2": 2.63, "work_of_adhesion_against_a_perfect_face_J_m2": 2.63, "work_of_parting_one_layer_within_the_wire_J_m2": 2.3, "found_by": "learned potentials' searches over translations and the number of the wire's formula units, with the lowest forms relaxed in r²SCAN. The orientation and termination were chosen, and the interface was kept sharp."}, "in_the_perfect_crystal": [{"form": "in place of Ni", "r²SCAN": {"site_without_the_guest": {"neighbours": "8 Si at a mean 2.33 Å", "Voronoi_volume_A3": 11.0}, "guest_off_that_site_A": 0.98, "guest_to_neighbours_A": {"Si": [2.23, 2.23, 2.23, 2.23]}, "guest_Voronoi_volume_A3": 14.2, "largest_move_of_the_host_A": 0.33, "guest_Bader_charge_e": -1.74, "guest_Hirshfeld_moment_muB": 0.0}, "PBEsol": {"guest_Hirshfeld_moment_muB": 0.0}, "RPBE": {"guest_Hirshfeld_moment_muB": 0.0}}], "at_the_interface": [{"form": "in place of Ni, 0.7 Å from the plane", "such_places_per_nm2": 2.65, "r²SCAN": {"site_without_the_guest": {"neighbours": "8 Si at a mean 2.39 Å", "Voronoi_volume_A3": 12.0}, "guest_off_that_site_A": 1.01, "guest_to_neighbours_A": {"Si": [2.11, 2.22]}, "guest_Voronoi_volume_A3": 15.8, "largest_move_of_the_host_A": 0.51, "guest_Bader_charge_e": -1.43, "guest_Hirshfeld_moment_muB": 0.0, "segregation_energy_eV": -2.07}, "PBEsol": {"guest_Hirshfeld_moment_muB": 0.0}, "RPBE": {"guest_Hirshfeld_moment_muB": 0.0}}, {"form": "off its site, 3.2 Å from the plane, with one Ni site (the roomiest) left empty 2.2 Å away", "such_places_per_nm2": 2.65, "r²SCAN": {"site_without_the_guest": {"neighbours": "7 Si at a mean 2.34 Å", "Voronoi_volume_A3": 12.6}, "guest_off_that_site_A": 2.18, "guest_to_neighbours_A": {"Si": [2.16, 2.29, 2.33], "Ni": [2.23]}, "guest_Voronoi_volume_A3": 15.4, "largest_move_of_the_host_A": 0.54, "guest_Hirshfeld_moment_muB": 0.0, "segregation_energy_eV": -1.41}}, {"form": "in place of Ni, 1.9 Å from the plane (the tightest site)", "such_places_per_nm2": 2.65, "r²SCAN": {"site_without_the_guest": {"neighbours": "7 Si at a mean 2.27 Å", "Voronoi_volume_A3": 11.7}, "guest_off_that_site_A": 0.65, "guest_to_neighbours_A": {"Si": [2.17, 2.18, 2.36, 2.5, 2.69]}, "guest_Voronoi_volume_A3": 15.0, "largest_move_of_the_host_A": 0.5, "guest_Bader_charge_e": -1.55, "guest_Hirshfeld_moment_muB": 0.0, "segregation_energy_eV": -1.14}}], "lowest_form": {"segregation_energy_eV": {"r²SCAN": -2.07, "PBEsol": -1.71, "RPBE": -1.91}, "agreement": "The methods agree on the sign. In r²SCAN, PBEsol and RPBE the interface binds the guest. They span 0.36 eV, or 17% of the largest."}, "cohesion": {"method": "The cell is parted between its two materials by 13 Å of vacuum, with a dipole correction, and relaxed. The change in the work of separation is the guest's energy on the faces less that in its lowest form at the interface (Rice and Wang's measure), so a positive one strengthens it and a negative one embrittles it. This is ideal brittle parting, with no plasticity, and it matters only as far as the guest gathers there. r²SCAN relaxed 3 of the potential's forms on the faces. The two materials stay joined at the cell's second interface.", "lab_check": "This sort missed its lab check, of the sign of a guest's effect on adhesion. With the guest in the lowest form that counted on either face, r²SCAN (in some cases r²SCAN+rVV10) had the right sign in 12 of 13 cases where it lowers a measured adhesion, and in 6 of 11 where it raises one (3 of 11 before we found values on oxides' faces unsound, and stopped counting them). With the guest kept on the wire's face those were 9 of 13 and 9 of 11. Most of the measurements are loose, and a bare face can be far more reactive than a real one.", "doubts": ["Some of these results are doubtful; see the notes after them."], "with_the_guest_on_the_face_of_the_wire": {"form": "1.2 Å beyond the outermost plane of the face of NiSi2, with one Ni site left empty 1.9 Å away", "r²SCAN": {"site_without_the_guest": {"neighbours": "7 Si at a mean 2.30 Å"}, "guest_off_that_site_A": 1.89, "guest_to_neighbours_A": {"Si": [2.36, 2.36, 2.37]}, "largest_move_of_the_host_A": 0.2, "guest_Bader_charge_e": -1.1, "guest_Hirshfeld_moment_muB": 0.0, "change_in_work_function_eV": 0.07, "segregation_energy_eV": -3.66}, "PBEsol": {"guest_Hirshfeld_moment_muB": 0.0}, "RPBE": {"guest_Hirshfeld_moment_muB": 0.0}, "change_in_work_of_separation_eV_per_guest": {"r²SCAN": -1.59, "PBEsol": -1.55, "RPBE": -1.33}, "at_this_coverage": {"r²SCAN": {"J_m2": -0.23, "percent_of_the_clean_work": -8.6}}, "agreement": "The methods agree on the sign. In r²SCAN, PBEsol and RPBE it lowers the work of this parting, which isn't the easiest. They span 0.26 eV, or 16% of the largest."}, "with_the_guest_on_the_face_of_the_other_material": {"form": "1.8 Å beyond the outermost plane of the face of SiC, with one Ni site left empty on the other face", "r²SCAN": {"site_without_the_guest": {"neighbours": "7 Si at a mean 2.30 Å"}, "guest_to_neighbours_A": {"Si": [2.27, 2.28], "C": [2.82, 3.25, 3.26]}, "largest_move_of_the_host_A": 0.2, "guest_Bader_charge_e": -1.22, "guest_Hirshfeld_moment_muB": 0.1, "change_in_work_function_eV": -0.06, "segregation_energy_eV": -4.33}, "PBEsol": {"guest_Hirshfeld_moment_muB": 0.04}, "RPBE": {"guest_Hirshfeld_moment_muB": 0.04}, "change_in_work_of_separation_eV_per_guest": {"r²SCAN": -2.27, "PBEsol": -2.36, "RPBE": -2.11}, "at_this_coverage": {"r²SCAN": {"J_m2": -0.32, "percent_of_the_clean_work": -12.2}}, "agreement": "The methods agree on the sign. In r²SCAN, PBEsol and RPBE it lowers the work of separation of the interface. They span 0.25 eV, or 11% of the largest."}, "notes_on_the_results": {"doubts": ["In r²SCAN, PBEsol and RPBE, on the faces, the cell without the guest is magnetic, and the guest can change its moments.", "The clean NiSi2 parts more easily within itself, so this isn't where the joint would break, and its own atoms may also gain by staying on the other face."]}}, "structure": {"about": "The lowest form at the interface, relaxed in r²SCAN, in Å, from the guest outwards. The interface is normal to z.", "cell": [[11.424, 0.0, 0.0], [-5.712, 9.894, 0.0], [0.0, 0.0, 22.908]], "atoms": "S 0.00 0.00 0.00; Si 0.21 0.33 2.07; Si 1.93 -1.08 -0.23; Si -0.76 2.53 -0.39; Si -2.56 -0.60 -0.50; Si 1.44 1.49 -1.89; Si -0.34 -1.85 -2.11; C 0.63 -1.45 2.56; C -1.53 0.86 2.53; Si -0.37 0.37 -3.27; C 1.53 1.64 2.45; Si -2.37 1.42 -1.90; Si -2.81 -0.43 1.86; Si -0.64 -2.77 1.89; Si 2.39 -1.84 1.95; Ni 3.35 0.32 -1.25; Ni 1.56 -2.97 -1.32; Si -0.54 -3.61 -0.38; Si -1.85 2.65 1.84; Ni -2.32 -2.68 -1.37; Ni 1.25 3.57 -0.82; Si 1.13 3.42 1.68; Si 3.31 1.22 1.84; Si 3.21 2.44 -0.26; C -2.42 -2.23 2.43; Si 3.46 -1.87 -2.03; C 3.74 -0.58 2.47; Ni -2.56 3.65 -1.21; Ni -4.42 0.44 -1.40; C -0.61 3.97 2.41; Si 0.64 -1.44 4.41; Ni 1.50 1.52 -4.21; Si -1.54 0.87 4.40; Ni -0.42 -1.79 -4.39; Si 3.39 0.37 -3.51; Si 1.50 -2.98 -3.58; Si 1.55 1.64 4.35; Ni -2.27 1.44 -4.23; Si -4.29 -1.74 -2.01; Si -0.53 4.69 -1.88; Si -2.32 -2.84 -3.59; Si 1.45 3.67 -3.30; Si -4.53 2.46 -0.41; C -0.20 -4.52 2.52; C -4.57 0.11 2.44; C -1.11 -0.92 4.98; Si 1.50 -0.70 -4.96; C 2.82 -3.63 2.50; C 1.97 -0.14 4.97; Si 5.28 -0.81 -0.51; C -0.21 2.15 4.96; C -3.62 3.16 2.48; Si 3.61 -4.04 -0.46; Si -2.42 -2.21 4.35; Si -0.43 2.59 -4.92; Si -4.24 0.41 -3.60; Si -4.95 1.92 1.87; Si -2.42 3.70 -3.48; Si -2.33 -0.70 -5.10; C 2.47 4.63 2.39; Si 3.74 -0.63 4.37; Ni 3.43 -1.81 -4.34; Si -0.62 3.93 4.31; Si 5.48 -1.11 1.84; C 1.08 -3.20 4.96; C -3.28 1.37 4.98; Ni 5.35 -2.96 -1.40; Si -0.22 -4.50 4.38; Ni -4.23 -1.78 -4.35; Si -4.59 0.10 4.35; Ni -0.41 4.77 -4.22; Si 2.85 -3.67 4.37; C 2.88 2.88 4.95; Si 4.53 -4.16 1.82; Si -0.47 -4.01 -5.05; Si -4.33 4.84 -0.39; Si -3.68 3.15 4.36; Si 3.40 2.67 -4.90; C -1.98 -3.99 4.96; C -4.17 -1.68 4.94; Si -4.16 4.93 1.93; Si -6.31 1.65 -1.85; Si 2.44 4.64 4.31; Si 1.50 1.55 -6.49; Si -0.42 -1.73 -6.64; C 4.17 -2.41 4.96; C 5.90 -2.91 2.41; Si -1.11 -0.93 6.87; C -2.37 4.44 4.92; Si 5.31 -2.91 -3.62; Si -4.23 2.57 -5.03; Si -2.34 1.52 -6.55; C 5.07 0.61 4.97; Si 1.96 -0.16 6.87; Si -0.20 2.15 6.86; Si 3.39 -4.03 -5.04; Si 5.30 -0.66 -5.07; Ni 1.54 -0.66 -7.23; C 0.20 0.36 7.48; C -6.72 2.37 2.47; Ni -6.47 3.88 -0.77; Si 1.07 -3.21 6.82; Ni -6.16 1.54 -4.20; Si 3.45 -1.79 -6.62; Ni -0.44 2.63 -7.21; Si -3.27 1.37 6.86; Ni -4.28 4.76 -4.42; Ni -2.37 -0.64 -7.43; Si 5.92 -2.93 4.33; Si -6.15 3.80 -3.28; Si -0.37 0.44 -7.94; Si 2.88 2.86 6.85; C -0.69 -2.72 7.45; C -2.85 -0.42 7.47; C 2.37 -1.95 7.44; Si -4.21 -1.75 -6.64; C -1.96 2.68 7.44; Si -0.38 4.83 -6.55; Si -1.98 -4.00 6.85; Si -4.17 -1.69 6.85; C -5.46 3.62 4.94; Si 7.22 -3.89 -0.48; C 3.30 1.08 7.48; C 1.13 3.40 7.47; Si 4.16 -2.43 6.85; Ni -0.46 -3.89 -7.41; Si -6.77 2.37 4.35; Ni 3.41 2.69 -7.19; Si -7.16 4.10 1.76; Si -2.38 4.43 6.79; Si 5.07 0.59 6.86; Si 7.66 -3.49 1.82; Si 3.42 0.51 -7.93; Si 1.54 -2.85 -8.06; Si 1.47 3.73 -7.93; Ni -4.25 2.56 -7.39; Si -2.29 -2.81 -8.33; Ni 3.48 -3.98 -7.39; Si -6.13 1.54 -6.54; Ni 5.35 -0.67 -7.41; Si -2.33 3.70 -8.06; C -5.02 1.84 7.46; Si -4.23 4.82 -6.69; C 5.49 -1.18 7.46; C 6.40 -4.71 4.93; Si -4.23 0.46 -8.34; Si 0.15 0.37 9.38; Si -5.47 3.61 6.80; Si 7.18 -3.97 -5.06; C -4.16 4.90 7.28; C 4.63 -4.19 7.44; Si 1.66 -0.58 -9.55; Si -8.19 4.91 -1.80; Si -0.70 -2.78 9.36; Si -2.85 -0.40 9.35; Si 2.31 -2.04 9.33; Si -0.41 2.58 -9.55; Si -2.00 2.75 9.33; Si 3.29 1.02 9.38; Si -2.30 -0.58 -9.75; C 0.53 -1.44 9.93; Si 1.16 3.41 9.38; C -1.63 0.97 9.94; Ni -0.27 0.41 -10.11; C 1.54 1.60 9.97; Si 5.33 -2.86 -8.31; Ni -8.13 4.83 -4.16; Si 6.38 -4.72 6.84; Si 3.36 2.80 -9.55; Si -0.27 -3.73 -9.83; C -2.48 -2.20 10.00; C 3.66 -0.82 9.94; Ni 3.47 0.63 -10.11; C -0.60 3.99 9.93; Si -4.98 1.85 9.36; Ni 1.78 -2.76 -10.27; Si -6.13 3.77 -8.06; C -0.11 -4.53 9.83; Ni 1.41 3.76 -10.11; C 2.76 -3.81 9.83; Si 5.46 -1.20 9.35; C -4.59 0.02 10.00; C -3.76 3.24 9.83; Ni 7.23 -3.90 -7.40; Si -4.37 2.70 -9.83; Ni -2.36 3.57 -10.27; Si 5.34 -0.63 -9.75; C -7.21 4.11 7.43; Si -4.18 4.90 9.09; Si 3.54 -4.06 -9.83; Si 4.57 -4.17 9.36; Si 1.54 1.60 -11.04; Si 0.02 -1.59 -11.15; C 7.69 -3.47 7.46; C 2.57 4.65 9.94; Ni -2.22 -2.67 -10.73; Si -2.07 1.39 -11.15; Si -8.03 4.88 -6.53; Ni -4.32 0.48 -10.73; Si 3.52 -1.42 -11.15; C 5.96 -2.92 10.00; Si -0.47 4.51 -11.15; C -6.75 2.25 9.93; Si -4.18 -1.70 -11.37; Ni 5.43 -2.91 -10.73; Si -7.13 4.09 9.33; Si 7.71 -3.49 9.35; Ni -6.24 3.99 -10.27; Si 7.28 -3.88 -9.75; Si -6.37 1.88 -11.15; Si -4.18 4.90 -11.41; Si -8.27 4.83 -11.15"}, "run_times": ["relaxations with the learned potential PET-MAD, which propose the guest's sites, 3 runs (96 to 212 atoms): 116 to 519 s each on 16 vCPUs (AMD EPYC, Intel Xeon).", "r²SCAN relaxation, 13 runs (96 to 212 atoms): 52 to 1,703 s each on 8 vCPUs (AMD EPYC, Intel Xeon).", "r²SCAN single point, with a search for lower electronic states, in the DFT code, 2 runs (96 atoms): 416 to 936 s each on 8 vCPUs (AMD EPYC, Intel Xeon).", "PBEsol stresses of the perfect crystal, for its lattice, in the DFT code (3 atoms): 6 s on 16 vCPUs (AMD EPYC).", "PBEsol single point, with a search for lower electronic states, in the DFT code, 2 runs (96 atoms): 225 to 372 s each on 8 vCPUs (Intel Xeon).", "RPBE stresses of the perfect crystal, for its lattice, in the DFT code (3 atoms): 6 s on 16 vCPUs (AMD EPYC).", "RPBE single point, with a search for lower electronic states, in the DFT code, 2 runs (96 atoms): 258 to 952 s each on 8 vCPUs (AMD EPYC, Intel Xeon).", "r²SCAN single point, with a search for lower electronic states, in the DFT code (212 atoms): 875 s on 16 vCPUs (AMD EPYC).", "r²SCAN single point, with a search for lower electronic states, in the DFT code, 7 runs (212 atoms): 35 to 95 s each on one H100.", "PBEsol single point, with a search for lower electronic states, in the DFT code, 3 runs (212 atoms): 21 to 83 s each on one H100.", "PBEsol single point, with a search for lower electronic states, in the DFT code (212 atoms): 421 s on 16 vCPUs (AMD EPYC).", "RPBE single point, with a search for lower electronic states, in the DFT code, 3 runs (212 atoms): 25 to 83 s each on one H100.", "RPBE single point, with a search for lower electronic states, in the DFT code (212 atoms): 365 s on 16 vCPUs (Intel Xeon).", "r²SCAN relaxation, 4 runs (212 atoms): 623 to 2,005 s each on 16 vCPUs (AMD EPYC, Intel Xeon).", "r²SCAN relaxation, 3 runs (212 atoms): 18 to 36 s each on one H100.", "r²SCAN single point, with a search for lower electronic states, in the DFT code (212 atoms): 2,021 s on 32 vCPUs (AMD EPYC).", "r²SCAN relaxation (212 atoms): 23 s on one H200.", "r²SCAN single point, with a search for lower electronic states, in the DFT code (212 atoms): 43 s on one H200.", "PBEsol single point, with a search for lower electronic states, in the DFT code (212 atoms): 25 s on one H200.", "RPBE single point, with a search for lower electronic states, in the DFT code (212 atoms): 26 s on one H200."]}